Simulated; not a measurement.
{"formula": "Ag2SiTe3", "space_group": "Imm2", "property": "orbital make-up of the electronic states", "method": {"name": "r²SCAN+rVV10, with Löwdin's projections of the states", "program": "our DFT code", "known_error": "In our tests on 61 crystals, our DFT code and VASP agreed within 0.05 eV on a centre and 1 point on a share nine times in ten, but another choice of orbitals often changes a share by 10 to 60% of itself, and typically moves a centre by 0.1 eV, or by 0.3 for an early metal's d and 0.7 for a metal's p."}, "notes": ["Our DFT code projects the states on free atoms' orbitals, made orthogonal by Löwdin's method, and our own script averages over energy, so counts and shares are approximate.", "A shell's centre is the mean energy of the middle 80% of its filled states, over all its element's atoms, and its marks are the means around their 10% and 90% points. Its count includes its share of the bonds, so a formally empty shell has one too.", "Energies are from the Fermi level, and states are counted down to −12 eV, or −17 for Si 3p, Te 5s and Te 5p. A shell may have gaps between its marks, so its centre is a mean and needn't be a level. Weight in a distant band can pull a mark far out, and the centre too.", "Densities of states are of both spins, and are converged to about 5%, except beside narrow peaks and in dips. Those at the Fermi level are averaged over about 0.1 eV, so beside a steep edge they take in its tail.", "The rest of the states lies in shells that aren't named, such as most elements' outer s, or in no orbital, as between the atoms. Most metals' empty p shells aren't projected on, so their neighbours' counts and shares take in part of that weight.", "These states are calculated without spin–orbit coupling, which would split Te 5p.", "The remaining notes are on the crystal's structure and ground state.", "r²SCAN+rVV10 puts Cu's and Ag's filled d levels too high, so such a compound's gap is typically 0.6 to 1.1 eV too narrow, and can close."], "structure": {"cell": {"a": 4.319, "b": 13.006, "c": 6.396}, "sites": [["Ag", "4d", 0, 0.3395, 0], ["Si", "2a", 0, 0, 0.0283], ["Te", "2b", 0, 0.5, 0.2849], ["Te", "4d", 0, 0.1613, 0.2361]], "relaxed_in": "r²SCAN+rVV10", "starting_structure": "a calculated one, made by putting other elements into a structure from the Materials Project or the Crystallography Open Database and relaxing it with the learned potential PET-OMat"}, "values": {"filled_shells": {"Ag 4d": {"electrons_per_atom": 9.9, "centre_eV": -4.25, "lower_mark_eV": -5.0, "upper_mark_eV": -2.6}, "Si 3p": {"electrons_per_atom": 2.5, "centre_eV": null, "lower_mark_eV": null, "upper_mark_eV": -2.2}, "Te 5s": {"electrons_per_atom": 1.8, "centre_eV": -11.64, "lower_mark_eV": -12.9, "upper_mark_eV": -6.5}, "Te 5p": {"electrons_per_atom": 4.5, "centre_eV": -3.1, "lower_mark_eV": -5.8, "upper_mark_eV": -0.8}}, "states_at_the_fermi_level_per_eV_per_atom": 0.12, "mean_states_per_eV_per_atom_in_ranges_from_the_fermi_level": {"−1.5 to 0 eV": 0.5, "−0.3 to 0 eV": 0.18, "0 to 0.3 eV": 0.12, "0 to 1.5 eV": 0.13}, "shares_at_the_fermi_level_percent": {"Te 5p": 59, "Si 3p": 14, "Ag 4d": 11, "Te 5s": 4, "the rest": 12}, "states_at_the_fermi_level_per_eV_per_atom_of_its_element": {"Ag 4d": 0.039, "Si 3p": 0.11, "Te 5s": 0.009, "Te 5p": 0.15}}, "ground_state": {"method": "r²SCAN+rVV10", "program": "our DFT code", "energy_above_hull_meV_per_atom": 40, "magnetic_order": "none"}, "notes_on_the_results": {"notes": ["Part of Si 3p lies far down, among the s bands, which pull its lower mark down to −11.8 eV, and can pull its centre too, which comes out at −5.23 eV, so neither is given as a value.", "Within 1.5 eV of the Fermi level the density of states, per eV and atom and averaged over about 0.1 eV, is highest (0.81) at −0.90 eV. It stays above half of that from −2.48 to −0.53 eV, which reaches beyond those 1.5 eV. Within 1.5 eV of the Fermi level it is lowest (0.076) at +0.95 eV.", "The remaining notes are on the crystal's structure and ground state.", "Another structure of this formula, one built by analogy with a form of Ag₂SiS₃, in space group P2_1/c, lies 25 meV per atom below the crystal."]}, "run_times": {"this_property": ["Our DFT code, r²SCAN+rVV10 single point with density of states (6 atoms, 9×9×9 k-mesh, 16×16×16 k-mesh for the density of states): 52 s on 16 vCPUs (AMD EPYC)."]}}